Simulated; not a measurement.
{"formula": "C6H6I2N2O", "space_group": "P-1", "property": "band gap under pressure", "method": {"name": "r²SCAN+rVV10, from cells of slightly less and more volume with the shape and atoms relaxed, at 0 K", "program": "dft", "known_error": "In our tests of r²SCAN on nine mostly stiff crystals without moments, the gap's dE/d ln V was on average 1.0 eV from the measured one and its dE/dP 7 meV per GPa, though a soft crystal's error per GPa can be many times that."}, "notes": ["Its molecules, chains or layers are only weakly bound to one another, so the modulus, and any slope per GPa, is rough.", "The slopes leave out spin–orbit coupling, which can change them.", "The remaining notes are on the crystal's structure and ground state.", "In a crystal of molecules, the gap in r²SCAN+rVV10 was typically 35 to 45% narrower than by G₀W₀ in our tests.", "With spin–orbit coupling a gap in r²SCAN+rVV10 is usually too narrow, so it needn't be nearer the real one than the gap without."], "caution": "Some of these results are doubtful; see the notes after them.", "values": {"gap_slope_with_pressure_meV_per_GPa": -38.9, "gap_slope_with_log_volume_eV": 0.48, "least_direct_gap_slope_with_log_volume_eV": 0.68, "hydrostatic_bulk_modulus_GPa": 12.4}, "structure": {"cell": {"a": 7.573, "b": 7.596, "c": 8.148, "alpha": 80.56, "beta": 72.32, "gamma": 86.56}, "sites": [["C", "2i", 0.0522, 0.2435, 0.4], ["C", "2i", 0.0556, 0.7145, 0.4402], ["C", "2i", 0.1381, 0.1214, 0.7017], ["C", "2i", 0.2077, 0.1339, 0.3931], ["C", "2i", 0.2482, 0.0697, 0.548], ["C", "2i", 0.3318, 0.0763, 0.2281], ["H", "2i", 0.0085, 0.294, 0.286], ["H", "2i", 0.1813, 0.6345, 0.4273], ["H", "2i", 0.1673, 0.0782, 0.8244], ["H", "2i", 0.2443, 0.2806, 0.0721], ["H", "2i", 0.3636, 0.9793, 0.549], ["H", "2i", 0.4055, 0.133, 0.9632], ["O", "2i", 0.441, 0.9499, 0.2371], ["N", "2i", 0.0108, 0.7737, 0.2945], ["N", "2i", 0.3149, 0.1639, 0.0771], ["I", "2i", 0.187, 0.6781, 0.0287], ["I", "2i", 0.3907, 0.549, 0.7163]], "relaxed_in": "r²SCAN+rVV10", "starting_structure": "a measured one from the Crystallography Open Database"}, "ground_state": {"method": "r²SCAN+rVV10", "program": "dft", "energy_above_hull_meV_per_atom": 215, "band_gap_eV": 2.26, "band_gap_with_spin_orbit_eV": 2.04, "magnetic_order": "none"}, "notes_on_the_results": {"notes": ["With 2% less and more volume (steps of 0.02 in ln V), and the shape and atoms relaxed, the pressure changes by +0.27 and −0.23 GPa, which is a bulk modulus of 12.4 GPa. Each 1% of volume changes a by 0.47%, b by 0.45% and c by 0.13%, and the angles too.", "The r²SCAN+rVV10 gap changes by −10 meV when squeezed and by +10 meV when stretched, so dE/d ln V is 0.48 eV and dE/dP is −38.9 meV per GPa.", "The least direct gap changes by −14 meV when squeezed and by +13 meV when stretched, so its dE/d ln V is 0.68 eV and its dE/dP is −54.9 meV per GPa.", "A slope of under 1 eV in the volume is within the method's error, so even its sign is unsure."]}, "run_times": {"this_property": ["r²SCAN+rVV10 relaxation in a fixed cell, 11 runs (34 atoms, 96 k-points): from 34 s (1 step) to 2.1 min (9 steps) on 16 vCPUs, summing to 12 min.", "r²SCAN+rVV10 single point with band energies, 3 runs (34 atoms, 3×3×3 k-mesh, bands at 55 k-points): 12 to 20 s each on 16 vCPUs (Intel Xeon), summing to 47 s.", "Together these used 3.5 vCPU-hours."]}}